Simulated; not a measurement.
{"material": "amorphous Zr₀.₆Si₀.₄O₁.₇₁N₀.₁₉ on 4H-SiC", "family": "amorphous insulators on GaN and silicon carbide", "design": {"channel": "4H-SiC", "host": "Zr", "guest": "Si", "share": 0.4, "nitrogen": 0.1}, "what": "one cell of amorphous Zr₀.₆Si₀.₄O₁.₇₁N₀.₁₉", "formula": "Zr21N6O61Si14", "method": "Quenched from the melt with the learned potential PET-MAD, which also gave the vibrations, and relaxed with its cell in r²SCAN (our DFT code). The gap with vibrations is from one snapshot, so its difference from the gap at rest is noisy. A gap is at Γ. It passes over one filled level for every 20 anions, and up to as many empty ones that are spread over fewer than ten atoms. The optical permittivity is from r²SCAN in VASP.", "check_against_measurements": {"summary": "Barriers for holes were compared with 18 photoemission values from three groups, mostly of simple oxides on GaN. A change of insulator within one group's values was 0.63 eV off, against 1.03 eV for predicting no change, but among the metal oxides alone it was hardly better than predicting no change. Barriers for electrons failed the same check (1.6 eV off, no better than no change), and oxynitrides, the interface's own dipole and the other properties are unchecked.", "properties": {"barrier for holes": {"bar": "missed, with an error in a change of 0.63 eV, where 0.5 was allowed and predicting no change gives 1.03", "least_change_taken_as_resolved": "0.65 eV"}}, "failed": {"barrier for electrons": "an error in a change of 1.63 eV, against a bar of 0.50 and 1.60 for predicting no change"}}, "known_limit": "Against 12 measured cases on GaN and SiC, ten of this method's conduction edges were within about 0.8 eV, as often high as low. MgO's was about 3 eV too low, and that of an oxide of Al and Ti 1.5 eV too high. So a change in the barrier for electrons between insulators was no better than predicting none.", "caveats": ["By our own rule, a cell is partly crystallised if its cations' strongest Bragg peak is over half a perfect crystal's. Glassy ones have 0.15 to 0.4 of it, and some lie between.", "The hybrid's gaps of these glasses can miss those of real films by about 2 eV either way. Silica's is 9.9 eV against a measured 8.9 (Afanas'ev and Stesmans, 2000), and MgO's barriers on GaN are 2.3 eV for holes and 0.1 for electrons, against a measured 1.2 and 2.8 (Supardan and colleagues, 2019)."], "quench_ps": 13.8, "partly_crystallised": false, "density_g_cm3": 4.043, "optical_permittivity_zz": 3.638, "gap_ev": {"r2scan": 3.929, "hse06": 4.922, "dielectric_dependent_pbe0": 5.907, "dielectric_dependent_pbe0_with_vibrations": 6.095}, "cations": {"Si": {"anions_around": 4.071, "median_bond_angstrom": 1.642}, "Zr": {"anions_around": 6.19, "median_bond_angstrom": 2.139}}, "largest_force_left_ev_angstrom": 0.03, "structure_from_learned_potential": {"lattice_angstrom": [[11.175, 0.0, 0.0], [0.0, 11.175, 0.0], [0.0, 0.0, 11.175]], "sites_fractional": [["Si", 0.2297, 0.9957, 0.7762], ["Si", 0.6339, 0.8508, 0.3871], ["O", 0.0333, 0.5411, 0.8819], ["O", 0.0027, 0.4868, 0.1765], ["Zr", 0.8668, 0.1234, 0.6641], ["O", 0.8507, 0.4663, 0.4582], ["O", 0.8333, 0.3433, 0.6901], ["Zr", 0.8332, 0.7834, 0.1473], ["O", 0.1849, 0.565, 0.6926], ["O", 0.7036, 0.8984, 0.0304], ["Si", 0.7385, 0.0288, 0.0894], ["N", 0.9459, 0.3052, 0.0233], ["O", 0.258, 0.1742, 0.4971], ["Zr", 0.9531, 0.3838, 0.8528], ["Zr", 0.948, 0.3235, 0.4504], ["Si", 0.9303, 0.1614, 0.971], ["Zr", 0.191, 0.3203, 0.627], ["O", 0.3427, 0.3285, 0.9218], ["O", 0.7576, 0.8455, 0.3083], ["O", 0.6692, 0.7331, 0.4835], ["Si", 0.5771, 0.3873, 0.238], ["O", 0.2206, 0.7791, 0.5708], ["O", 0.9181, 0.8306, 0.9758], ["O", 0.2295, 0.6693, 0.9176], ["O", 0.6471, 0.2904, 0.318], ["O", 0.0118, 0.7162, 0.1389], ["O", 0.8487, 0.9927, 0.1802], ["N", 0.5014, 0.8027, 0.3349], ["Si", 0.3741, 0.0927, 0.4634], ["O", 0.3245, 0.9533, 0.4771], ["Zr", 0.299, 0.3446, 0.0945], ["Zr", 0.77, 0.8459, 0.8616], ["N", 0.9337, 0.9657, 0.5222], ["Zr", 0.5268, 0.0429, 0.7308], ["Zr", 0.152, 0.081, 0.1646], ["O", 0.1035, 0.3445, 0.7697], ["O", 0.4505, 0.9433, 0.1269], ["O", 0.8766, 0.9645, 0.7661], ["N", 0.3579, 0.9421, 0.7172], ["Zr", 0.1678, 0.6113, 0.511], ["Zr", 0.8342, 0.6331, 0.491], ["O", 0.6213, 0.8945, 0.7561], ["O", 0.0311, 0.0778, 0.0296], ["O", 0.9399, 0.2878, 0.2777], ["Zr", 0.8501, 0.0178, 0.3689], ["O", 0.4608, 0.5876, 0.9779], ["O", 0.2982, 0.0455, 0.2766], ["O", 0.8084, 0.7662, 0.6806], ["O", 0.1216, 0.9806, 0.6767], ["O", 0.6612, 0.9877, 0.4367], ["Zr", 0.9765, 0.8423, 0.66], ["O", 0.2589, 0.513, 0.0843], ["Si", 0.0009, 0.3439, 0.159], ["Zr", 0.4874, 0.6339, 0.4235], ["O", 0.5889, 0.412, 0.7568], ["O", 0.6854, 0.127, 0.659], ["Zr", 0.6393, 0.5493, 0.9821], ["O", 0.3226, 0.5953, 0.4279], ["O", 0.6593, 0.6896, 0.8477], ["Si", 0.3411, 0.8565, 0.594], ["O", 0.7953, 0.1074, 0.9826], ["O", 0.9915, 0.6893, 0.5488], ["O", 0.4479, 0.3178, 0.1946], ["O", 0.3642, 0.3736, 0.6498], ["O", 0.2516, 0.1399, 0.8042], ["O", 0.1059, 0.4215, 0.5021], ["O", 0.7748, 0.4707, 0.8673], ["Si", 0.7314, 0.4405, 0.7293], ["Zr", 0.6191, 0.7142, 0.6741], ["Zr", 0.4542, 0.1126, 0.1773], ["O", 0.3235, 0.7287, 0.1174], ["O", 0.8142, 0.1765, 0.463], ["O", 0.4755, 0.1297, 0.8759], ["O", 0.0658, 0.7518, 0.7967], ["O", 0.4652, 0.7818, 0.5824], ["N", 0.0287, 0.1996, 0.5718], ["O", 0.6322, 0.0988, 0.1523], ["O", 0.1073, 0.6265, 0.3414], ["O", 0.7347, 0.6596, 0.079], ["O", 0.7358, 0.5569, 0.6412], ["Zr", 0.3491, 0.8603, 0.2319], ["Si", 0.3282, 0.6223, 0.0221], ["Si", 0.1312, 0.6208, 0.8127], ["Zr", 0.6233, 0.1916, 0.4715], ["O", 0.634, 0.4253, 0.1098], ["O", 0.1891, 0.9343, 0.8991], ["O", 0.1393, 0.287, 0.1693], ["O", 0.9363, 0.1863, 0.8269], ["N", 0.3068, 0.1482, 0.0577], ["O", 0.5482, 0.5083, 0.3141], ["Si", 0.0064, 0.6141, 0.2437], ["Si", 0.3441, 0.1834, 0.9116], ["O", 0.4727, 0.1361, 0.3646], ["O", 0.4702, 0.1141, 0.5737], ["Si", 0.4986, 0.4208, 0.6383], ["O", 0.8768, 0.6543, 0.3026], ["Zr", 0.1042, 0.0555, 0.4985], ["Zr", 0.1006, 0.8179, 0.9947], ["O", 0.5083, 0.5643, 0.6035], ["O", 0.5725, 0.3438, 0.5414], ["O", 0.1671, 0.9031, 0.1429], ["O", 0.04, 0.0621, 0.3265]]}, "structure_after_r2scan": {"lattice_angstrom": [[11.042, -0.169, -0.093], [-0.169, 11.46, -0.193], [-0.093, -0.193, 10.94]], "sites_fractional": [["Si", 0.2334, 0.992, 0.7768], ["Si", 0.6276, 0.844, 0.3818], ["O", 0.0276, 0.5415, 0.8803], ["O", 0.998, 0.4841, 0.1779], ["Zr", 0.8667, 0.1078, 0.6615], ["O", 0.8546, 0.4725, 0.4479], ["O", 0.8343, 0.3595, 0.682], ["Zr", 0.8404, 0.7815, 0.1434], ["O", 0.1782, 0.5585, 0.6886], ["O", 0.7033, 0.8909, 0.0305], ["Si", 0.7422, 0.02, 0.0892], ["N", 0.9355, 0.3035, 0.0248], ["O", 0.2609, 0.1688, 0.5044], ["Zr", 0.9508, 0.3834, 0.8534], ["Zr", 0.9344, 0.3241, 0.4601], ["Si", 0.9251, 0.1635, 0.9671], ["Zr", 0.1877, 0.3201, 0.6307], ["O", 0.349, 0.3243, 0.9279], ["O", 0.7499, 0.8447, 0.2983], ["O", 0.665, 0.7306, 0.4746], ["Si", 0.585, 0.3896, 0.2421], ["O", 0.2228, 0.7709, 0.5646], ["O", 0.9263, 0.8314, 0.9767], ["O", 0.2309, 0.6618, 0.9132], ["O", 0.654, 0.2967, 0.3232], ["O", 0.017, 0.7066, 0.1283], ["O", 0.8575, 0.989, 0.1777], ["N", 0.4914, 0.7921, 0.3272], ["Si", 0.3693, 0.0869, 0.4491], ["O", 0.3289, 0.9433, 0.4662], ["Zr", 0.3003, 0.3487, 0.1012], ["Zr", 0.777, 0.8481, 0.8603], ["N", 0.9327, 0.961, 0.5169], ["Zr", 0.5293, 0.0414, 0.7324], ["Zr", 0.1456, 0.0887, 0.1664], ["O", 0.1089, 0.3434, 0.7818], ["O", 0.4436, 0.9497, 0.1358], ["O", 0.8874, 0.9615, 0.765], ["N", 0.3606, 0.9398, 0.7146], ["Zr", 0.1652, 0.6032, 0.5066], ["Zr", 0.8298, 0.6334, 0.4836], ["O", 0.6251, 0.8973, 0.7545], ["O", 0.0325, 0.0901, 0.0238], ["O", 0.9361, 0.289, 0.2829], ["Zr", 0.8398, 0.0124, 0.3664], ["O", 0.4624, 0.6046, 0.9871], ["O", 0.2993, 0.0589, 0.2934], ["O", 0.8095, 0.7691, 0.6742], ["O", 0.1246, 0.976, 0.6723], ["O", 0.6565, 0.9776, 0.4386], ["Zr", 0.9834, 0.8393, 0.6537], ["O", 0.2696, 0.5155, 0.0925], ["Si", 0.9964, 0.3438, 0.1636], ["Zr", 0.4801, 0.6303, 0.4207], ["O", 0.5892, 0.4312, 0.7657], ["O", 0.6857, 0.1298, 0.6637], ["Zr", 0.6369, 0.5496, 0.9784], ["O", 0.3195, 0.5677, 0.4276], ["O", 0.6624, 0.6929, 0.846], ["Si", 0.3426, 0.8537, 0.5872], ["O", 0.7945, 0.0928, 0.9761], ["O", 0.9911, 0.6868, 0.5447], ["O", 0.4515, 0.3196, 0.2015], ["O", 0.3618, 0.3788, 0.6562], ["O", 0.2531, 0.134, 0.8073], ["O", 0.1004, 0.4142, 0.5022], ["O", 0.7819, 0.4804, 0.8692], ["Si", 0.7345, 0.4538, 0.7275], ["Zr", 0.619, 0.7178, 0.6721], ["Zr", 0.4616, 0.1183, 0.1773], ["O", 0.2956, 0.7418, 0.1112], ["O", 0.8096, 0.1685, 0.4656], ["O", 0.4787, 0.1281, 0.8844], ["O", 0.0671, 0.7469, 0.7939], ["O", 0.4643, 0.7781, 0.5772], ["N", 0.0255, 0.1982, 0.5775], ["O", 0.6423, 0.092, 0.1592], ["O", 0.1146, 0.6323, 0.334], ["O", 0.737, 0.658, 0.0786], ["O", 0.7351, 0.5627, 0.6367], ["Zr", 0.3419, 0.8689, 0.2412], ["Si", 0.3257, 0.6274, 0.0265], ["Si", 0.1254, 0.6179, 0.809], ["Zr", 0.6215, 0.1964, 0.4805], ["O", 0.633, 0.4295, 0.1084], ["O", 0.1959, 0.9305, 0.901], ["O", 0.1366, 0.2918, 0.1715], ["O", 0.9265, 0.1901, 0.8215], ["N", 0.3075, 0.1522, 0.0653], ["O", 0.56, 0.5093, 0.3212], ["Si", 0.008, 0.6138, 0.2374], ["Si", 0.3468, 0.182, 0.9177], ["O", 0.481, 0.1401, 0.3643], ["O", 0.4705, 0.1053, 0.5697], ["Si", 0.4965, 0.4288, 0.6429], ["O", 0.8811, 0.6613, 0.2972], ["Zr", 0.1012, 0.0616, 0.4981], ["Zr", 0.1161, 0.8106, 0.9989], ["O", 0.5052, 0.5663, 0.6039], ["O", 0.5728, 0.346, 0.5521], ["O", 0.1604, 0.9148, 0.1504], ["O", 0.0373, 0.0719, 0.3254]]}, "run_times": ["r²SCAN and HSE06 on the channel's crystal in our DFT code (8 atoms): 8 s on 16 vCPUs (Intel Xeon).", "melt, quench and vibrations of the glass with PET-MAD, 6 runs (102 atoms): 2,587 to 2,703 s each on 4 vCPUs (AMD EPYC).", "r²SCAN relaxation of the glass in our DFT code, 6 runs (102 atoms): 166 to 780 s each on 16 vCPUs (AMD EPYC, Intel Xeon).", "levels of the glass in our DFT code, once with HSE06 and twice with dielectric-dependent PBE0, 6 runs (102 atoms): 200 to 334 s each on 16 vCPUs (AMD EPYC, Intel Xeon).", "melt and quench of the insulator on the channel with PET-MAD, 10 runs (281 atoms): 1,147 to 3,173 s each on 16 vCPUs (AMD EPYC).", "r²SCAN relaxation of the stack in our DFT code, 10 runs (377 atoms): 172 to 759 s each on 16 vCPUs (AMD EPYC, Intel Xeon)."]}